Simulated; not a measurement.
{"formula": "Zn5Al", "space_group": "Cmmm", "property": "orbital make-up of the electronic states", "method": {"name": "r²SCAN, with Löwdin's projections of the states", "program": "our DFT code", "known_error": "In our tests on 61 crystals, our DFT code and VASP agreed within 0.05 eV on a centre and 1 point on a share nine times in ten, but another choice of orbitals often changes a share by 10 to 60% of itself, and typically moves a centre by 0.1 eV, or by 0.3 for an early metal's d and 0.7 for a metal's p."}, "notes": ["Our DFT code projects the states on free atoms' orbitals, made orthogonal by Löwdin's method, and our own script averages over energy, so counts and shares are approximate.", "A shell's centre is the mean energy of the middle 80% of its filled states, over all its element's atoms, and its marks are the means around their 10% and 90% points. Its count includes its share of the bonds, so a formally empty shell has one too.", "In our tests against measurement (in arXiv:1505.05245 and arXiv:2007.11150), r²SCAN put the d states of Zn and Cd 1.6 to 3.2 eV too high.", "Energies are from the Fermi level, and states are counted down to −17 eV. A shell may have gaps between its marks, so its centre is a mean and needn't be a level. Weight in a distant band can pull a mark far out, and the centre too.", "Densities of states are of both spins, and are converged to about 5%, except beside narrow peaks and in dips. Those at the Fermi level are averaged over about 0.1 eV, so beside a steep edge they take in its tail."], "caution": "Some of these results are doubtful; see the notes after them.", "values": {"filled_shells": {"Zn 3d": {"electrons_per_atom": 10.0, "centre_eV": -7.91, "lower_mark_eV": -8.5, "upper_mark_eV": -7.4}, "Al 3p": {"electrons_per_atom": 3.4, "centre_eV": -4.25, "lower_mark_eV": -8.7, "upper_mark_eV": -0.9}}, "states_at_the_fermi_level_per_eV_per_atom": 0.3, "mean_states_per_eV_per_atom_in_ranges_from_the_fermi_level": {"−1.5 to 0 eV": 0.3, "−0.3 to 0 eV": 0.29, "0 to 0.3 eV": 0.28, "0 to 1.5 eV": 0.28}, "shares_at_the_fermi_level_percent": {"Al 3p": 20, "Zn 3d": 3, "the rest": 77}, "states_at_the_fermi_level_per_eV_per_atom_of_its_element": {"Zn 3d": 0.011, "Al 3p": 0.36}}, "structure": {"cell": {"a": 3.884, "b": 11.686, "c": 3.885}, "sites": [["Zn", "2a", 0, 0, 0], ["Zn", "4i", 0, 0.3325, 0], ["Zn", "4j", 0, 0.1675, 0.5], ["Al", "2c", 0.5, 0, 0.5]], "relaxed_in": "r²SCAN", "starting_structure": "a calculated one from the Alexandria database"}, "ground_state": {"method": "r²SCAN", "program": "our DFT code", "energy_above_hull_meV_per_atom": 37, "magnetic_order": "none"}, "notes_on_the_results": {"notes": ["Within 1.5 eV of the Fermi level the density of states, per eV and atom and averaged over about 0.1 eV, is highest (0.31) at −1.15 eV. Within 1.5 eV of the Fermi level it is lowest (0.27) at +1.10 eV.", "The rest of the states lies in shells that aren't named, such as most elements' outer s, or in no orbital, as between the atoms. At the Fermi level it is so large that the named shells are a poor description. Most metals' empty p shells aren't projected on, so their neighbours' counts and shares take in part of that weight."]}, "run_times": {"this_property": ["Our DFT code, r²SCAN single point with density of states (6 atoms, 900 k-points, 5,508-point k-mesh for the density of states): 16 s on 16 vCPUs (Intel Xeon)."]}}